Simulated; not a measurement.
{"formula": "Ag2Cu2TiS4", "space_group": "I-42m", "property": "lattice thermal conductivity", "of": {"temperature_K": 300}, "method": {"name": "the phonons' Boltzmann equation with three-phonon, four-phonon and isotope scattering, and wave-like tunnelling between branches, on forces from r²SCAN", "program": "The DFT code, phono3py 4.13 and FourPhonon 1.3, with our own scripts for the force constants", "known_error": "In our test of r²SCAN near 300 K on 7 crystals with such strongly damped phonons, it was typically a factor of 1.4 from the measured value, and mostly too low."}, "notes": ["The crystal is taken as perfectly ordered, and any mixing of its elements on one kind of site, as in a solid solution, would usually lower the conductivity, and greatly if their masses differ widely.", "The conductivity is a mean over directions, for the perfect lattice as it is at 0 K, whether or not that survives to this temperature.", "The force constants were fitted to the forces in 132 randomly displaced supercells, with Born charges found by perturbation theory with r²SCAN.", "The strongest bonds set the cubic forces' share, which says little of a loosely held atom.", "The carriers' medians are weighted by the heat that each mode carries, and that of the free path needn't be the product of the other two. These medians follow whichever modes still carry the heat, so more scattering can raise them.", "Branches are counted from the lowest at each wavevector.", "The phonons' mesh has 1,210 wavevectors, and a listed mode's share of the heat is that of all its equivalent wavevectors together. The modes nearest Γ also stand for the longer waves that the mesh misses, so their shares, and those of the lowest frequencies, depend on the mesh. The four-phonon rates are sampled at random, so the lifetime and share of a mode that is scattered mostly that way can be far off.", "Tunnelling between branches is in the conductivity, and is left out of the shares of the heat and of the medians.", "Wavevectors q are in the reciprocal axes of the conventional cell.", "The remaining notes are on the crystal's structure and ground state.", "r²SCAN puts Cu's and Ag's filled d levels too high, so such a compound's gap is typically 0.6 to 1.1 eV too narrow, and can close."], "caution": "Some of these results are doubtful; see the notes after them.", "values": {"conductivity_W_per_m_K": 0.73, "conductivity_by_axis_W_per_m_K": {"a": 0.87, "b": 0.87, "c": 0.45}, "isotopically_pure_conductivity_W_per_m_K": 0.73, "conductivity_in_100_nm_grains_W_per_m_K": 0.56, "conductivity_by_axis_within_one_100_nm_grain_W_per_m_K": {"a": 0.67, "b": 0.67, "c": 0.34}, "frequency_below_which_heat_is_carried_in_100_nm_grains_cm-1": {"50%": 30, "90%": 123}, "percent_of_heat_by_the_lowest_three_branches_in_100_nm_grains": 69, "lattice_thermal_diffusivity_mm2_per_s": 0.38, "isochoric_heat_capacity_MJ_per_m3_K": 1.9, "heat_carriers": {"median_free_path_nm": 26, "median_speed_km_per_s": 1.8, "median_lifetime_ps": 10, "percent_of_heat_capacity_that_carries_half_the_heat": 0.19}, "frequency_below_which_heat_is_carried_cm-1": {"50%": 24, "90%": 83}, "percent_of_heat_by_frequency_cm-1": {"0 to 20": 34, "20 to 40": 42, "40 to 60": 8, "60 to 80": 6, "80 to 100": 3, "100 to 120": 1, "120 to 140": 2, "140 to 160": 1, "over 160": 4}, "percent_of_heat_by_branch": {"1": 23, "2": 34, "3": 20, "4": 2, "5": 8, "6": 1, "7 to 27": 11}, "modes_that_carry_the_most_heat": [{"branch": 3, "at": "q = (1/11, 0, 0)", "equivalent_wavevectors": 4, "frequency_cm-1": 24, "speed_km_per_s": 4.1, "lifetime_ps": 23, "percent_of_heat": 9.4}, {"branch": 1, "at": "q = (1/11, 0, 0)", "equivalent_wavevectors": 4, "frequency_cm-1": 10, "speed_km_per_s": 1.7, "lifetime_ps": 84, "percent_of_heat": 5.8}, {"branch": 2, "at": "q = (1/11, 0, 0)", "equivalent_wavevectors": 4, "frequency_cm-1": 14, "speed_km_per_s": 2.5, "lifetime_ps": 37, "percent_of_heat": 5.6}, {"branch": 2, "at": "q = (1/11, 0, 1/5)", "equivalent_wavevectors": 8, "frequency_cm-1": 18, "speed_km_per_s": 2.4, "lifetime_ps": 23, "percent_of_heat": 5.4}, {"branch": 2, "at": "q = (1/11, 1/11, 0)", "equivalent_wavevectors": 4, "frequency_cm-1": 19, "speed_km_per_s": 2.2, "lifetime_ps": 47, "percent_of_heat": 4.9}, {"branch": 3, "at": "q = (1/11, 0, 1/5)", "equivalent_wavevectors": 8, "frequency_cm-1": 32, "speed_km_per_s": 3.4, "lifetime_ps": 9.0, "percent_of_heat": 4.4}, {"branch": 2, "at": "q = (1/11, 1/11, 1/5)", "equivalent_wavevectors": 8, "frequency_cm-1": 21, "speed_km_per_s": 2.0, "lifetime_ps": 22, "percent_of_heat": 3.3}, {"branch": 1, "at": "q = (1/11, 1/11, 0)", "equivalent_wavevectors": 4, "frequency_cm-1": 14, "speed_km_per_s": 1.8, "lifetime_ps": 39, "percent_of_heat": 2.6}], "heat_capacity_weighted_anharmonic_linewidth_percent_of_frequency": 6.6, "cubic_forces_at_classical_thermal_displacements_percent_of_harmonic": 21, "four_phonon_percent_of_heat_carrying_phonons_scattering": 18, "tunnelling_percent_of_conductivity": 21}, "structure": {"cell": {"a": 5.528, "c": 11.691}, "sites": [["Ag", "4e", 0, 0, 0.2545], ["Cu", "4c", 0, 0.5, 0], ["Ti", "2a", 0, 0, 0], ["S", "8i", 0.2453, 0.2453, 0.107]], "relaxed_in": "r²SCAN", "starting_structure": "a calculated one, made by putting other elements into a structure from the Materials Project or the Crystallography Open Database and relaxing it with the learned potential PET-OMat"}, "ground_state": {"method": "r²SCAN", "program": "dft", "energy_above_hull_meV_per_atom": 0, "magnetic_order": "none"}, "notes_on_the_results": {"notes": ["The conductivity would be 19% higher without four-phonon scattering, and unchanged in the relaxation-time approximation.", "Our own correction for the longest sound waves, which phono3py's mesh samples poorly, gives 16% of the conductivity.", "The grains' walls are taken to scatter every phonon. The conductivity in grains includes 0.15 W/(m K) of tunnelling, which was calculated again with the walls' scattering added to the modes' widths. The values by axis within one grain include tunnelling.", "Tunnelling isn't calculated again for the mean values without four-phonon scattering and with one isotope of each element, but is held at 0.15 W/(m K).", "By the fitted force constants, the lowest optical mode at Γ is 47 cm⁻¹, moving the atoms mostly perpendicular to c, with 78% of its kinetic energy on Ag and 14% on Cu; and the lowest mode of the waves that double the cell, at q = (1/2, 0, 1/2), is 25 cm⁻¹, moving the atoms mostly perpendicular to c, with 74% of its kinetic energy on Ag, 15% on S and 11% on Cu. Under 40 cm⁻¹ the fit can be off by tens of cm⁻¹, and can hide a weak instability. A mode can be low because its atoms are heavy, so these shares needn't show which atom is held most loosely.", "At 300 K its phonons are strongly damped. Heat then also shifts their frequencies, which is left out, and can change the value by a third or more.", "A separate calculation of its harmonic spectrum, by frozen waves, found no imaginary mode at its own wavevectors."]}, "run_times": {"this_property": ["Drawing of randomly displaced supercells: 2 s on 4 vCPUs (AMD EPYC).", "r²SCAN single point, 98 runs: from 9 s (36 atoms, 12 k-points) to 27 s (45 atoms, 24 k-points) on 16 vCPUs (AMD EPYC), summing to 22 min.", "r²SCAN single point, 38 runs: from 19 s (27 atoms, 12 k-points) to 41 s (27 atoms, 18 k-points) on 4 vCPUs (AMD EPYC), summing to 19 min.", "r²SCAN DFPT permittivity and Born charges with their ground state (9 atoms, 75 k-points, further k-points of its own for the field's response): 34 s on 4 vCPUs (AMD EPYC).", "phono3py and FourPhonon, phonon Boltzmann transport with three-phonon scattering and randomly sampled four-phonon processes, after a fit of force constants to given forces (9 atoms, 1,210 three-phonon q-points): 3.8 min on 16 vCPUs (AMD EPYC).", "Together these used 8.2 vCPU-hours."]}}